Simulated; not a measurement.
{"reaction": "[Co(H₂O)₆]²⁺ + C₃H₄N₂ ⇌ [Co(C₃H₄N₂)(H₂O)₅]²⁺ + H₂O", "what": "Binding of C₃H₄N₂, to give Co(II) with 1 × imidazole, at a net charge of +2", "ligand": {"name": "imidazole", "as_a_neutral_molecule": "C₃H₄N₂", "SMILES_without_its_movable_protons,_and_with_its_donors_numbered": "c1c[n-:1]c[n:2]1"}, "about": "An equilibrium in water at 25 °C and infinite dilution, of the sort that decides what wet etches, cleans and polishes dissolve and keep in solution. A complex here has one central atom, and is given in its lowest form found, with whatever number of bound waters that has. Ions and ligands are crossed to fill series, so many of these species would really precipitate, polymerise or react further, or form too slowly to be seen, and none of that is considered.", "series": ["Binding of C₃H₄N₂, to give M(II) with 1 × imidazole, at a net charge of +2", "Binding of L, with a charge of 0, to give Co(II) with 1 × L, at a net charge of +2", "Binding of C₃H₄N₂, to give Co(II) with n × imidazole, at a net charge of +2"], "method": {"solvent": "There are two models of the water, both inside a continuum. The fuller one gives each solute 12 explicit outer waters, beyond any that are bound to its centre. The other has no outer waters. The continuum has no hydrogen bonds, and hydrates small or highly charged ions too weakly, so without outer waters a reaction that neutralises charge is often too favourable by many powers of ten.", "structures": "The learned potential OrbMol-v2, with a cheap continuum and corrections from DFT, searched the number of bound waters, the donors, the protons' places, the shape and the conformation. The lowest forms were then relaxed in B3LYP-D4 by PySCF, in C-PCM water with SMD's radii, with def2-SVP on H to F, def2-TZVP on heavier atoms (less the main groups' f functions), and diffuse functions on N, chalcogens and halogens. They were ranked by their free energy in ωB97M-V, the main method, less 8 kJ/mol for each bound water, which is our estimate of its gain from outer waters. The lowest was given outer waters, as were any close second and any likely form with one or two more bound waters, which may last only among outer ones. The lowest of those was then taken, by that method and the potential's vibrations, or by DFT's own where those were in doubt. It's used in every method. The model with no outer waters uses the form from which that cluster was begun, which needn't be its own lowest. Except under its clusters, a species is described below as it is with no outer waters.", "outer_waters": "The learned potential searched about 250 arrangements of the outer waters on that form, and B3LYP-D4 relaxed the whole of the likeliest cluster in which the solute keeps its protons and ligands. Its vibrations are from one-sided differences of DFT's forces, less the potential's estimate of their anharmonic error. A solute X has the chemical potential of X(H₂O)₁₂, less that of (H₂O)₁₂ at a twelfth of the liquid's concentration. One minimum so stands for the liquid's many arrangements. Bound waters may come off as it relaxes, which leaves more than 12 outer ones, and those further ones are subtracted at water's own chemical potential. The solute's conformation isn't searched again among the waters, so it may keep an inner hydrogen bond that they would really open. A free ligand, or an ion with only water's ligands, usually has the mean of two or three independent searches. Any CCSD(T) value with outer waters is ωB97M-V's, plus what CCSD(T) changes in the reaction without them, in which each proton is for this counted as H₃O⁺ less H₂O. There is none if a species has another form among the waters.", "free_energies": "All methods share the terms for nuclear motion: a rigid rotor with B3LYP-D4's unscaled harmonic vibrations, from differences of its forces, with Grimme's free-rotor entropy for modes under about 100 cm⁻¹. Small imaginary wavenumbers, which waters' nearly free turns often give, count as real. The terms include the spin's multiplicity and the symmetry number, which for a complex and its clusters is that of its donors on the nearest ideal polyhedron, halved if it's chiral and its ligand isn't. A linear complex has the whole molecule's, if that is larger. Other forms, conformers and orbital degeneracy aren't counted. Solutes are at 1 mol/L, and water is the pure liquid.", "energies": "Final energies are single points by PySCF, in the def2-TZVPD basis with density fitting, in SMD's continuum of water at 25 °C, with SMD18's radii for Br and I and at least 2 Å for each metal. Elements past Kr have def2's scalar-relativistic core potentials, and there is no other relativity, no spin–orbit coupling and no counterpoise correction. The second continuum is C-PCM, with 1.2 times the van der Waals radii (1.32 Å for H, and at least 2.4 Å for metals) and no surface tensions. The values in a vacuum are on the same structures. There most ions with two or more negative charges don't bind their last electrons, which only the basis holds in. Open shells are unrestricted. Several fillings of the centre's open shell were tried where its levels lie close.", "water": "With outer waters, a water molecule's chemical potential is the step from (H₂O)₁₂ to (H₂O)₁₃, by the means of about 16 searches of each. Without them, it's that of one molecule in the continuum, at 55.34 mol/L.", "properties": "Charges, spins and Wiberg's bond orders are of ωB97M-V's orbitals in SMD, in intrinsic atomic orbitals that are built on the free atoms' Hartree–Fock orbitals. The frontier levels are that calculation's too, where the lowest empty one is often a diffuse state, and the dipole is about the centre of mass.", "tests": "Of 464 species that were searched again with twice the starts, 13 came out over 14 kJ/mol lower with outer waters, which is 2.5 powers of ten in a constant, and 13 as much higher. The largest fall was 25 kJ/mol. Of 925 searches of outer waters on ions that had several, 1 ended over 25 kJ/mol above their middle one, or the lower of two. Such a stray is left out, but wouldn't be noticed in a complex with a ligand, which nearly always has only one. In 189 reactions with no outer waters, ωB97M-V/def2-QZVPPD was 2.9 kJ/mol from the main method on average (4.2% of their free energies' mean size). In 189 reactions with no outer waters, ωB97M-V by Psi4 was 0.9 kJ/mol from the main method on average (1.3% of their free energies' mean size).", "runs": "The runs below include those on rival forms, whose warnings needn't apply to the forms that are used."}, "results": [{"model": "with 12 outer waters", "equation": "[Co(H₂O)₆]²⁺ + C₃H₄N₂ ⇌ [Co(C₃H₄N₂)(H₂O)₅]²⁺ + H₂O", "known_error": "Against 553 binding constants that were measured, or follow from measured constants, ωB97M-V's values with 12 outer waters were 2.5 powers of ten off on average (50% of their mean size), with a mean error of +1.8. The other methods' average misses were: PBE0-D3(BJ) 3.3, r²SCAN-D4 2.9, CCSD(T) 2.5 (on 131). Between like-charged cases that differ only in the ion or the ligand, the 2741 changes were off by 67% of their measured mean size, and 92% of the 1754 of a power of ten or more had the right sign. Within one oxidation state, the 2708 changes were off by 67% of their measured mean size, and 92% of the 1736 of a power of ten or more had the right sign. The check of ωB97M-V, whose marks were 2 powers of ten, 50% and 85%, was missed. For the 270 with a ligand that we class, like this one, as binding by one donor, the mean error was +0.3, with a standard deviation of 1.9. For the 78 with this case's charges, the mean error was +2.4, with a standard deviation of 1.8. For the 52 with this ion, the mean error was +2.8, with a standard deviation of 2.4. For the 24 with this ligand, the mean error was +1.0, with a standard deviation of 1.2.", "scatter": "Independent searches of one solute's outer waters scatter by about 6 kJ/mol, which here is a standard deviation of about 1.3 in the value.", "log₁₀ K of binding": {"ωB97M-V": 4.2, "PBE0-D3(BJ)": 4.6, "r²SCAN-D4": 4.3}, "agreement": "The 3 methods agree in sign, and span 0.4, or 10% of ωB97M-V's value. They share the structures and the model of the water, whose errors aren't in that spread."}, {"model": "with no outer waters", "equation": "[Co(H₂O)₆]²⁺ + C₃H₄N₂ ⇌ [Co(C₃H₄N₂)(H₂O)₅]²⁺ + H₂O", "known_error": "Against 553 binding constants that were measured, or follow from measured constants, ωB97M-V's values with no outer waters were 9.3 powers of ten off on average (185% of their mean size), with a mean error of +9.3. The other methods' average misses were: PBE0-D3(BJ) 10.0, r²SCAN-D4 10.1, LC-ωPBE-D3(BJ) 10.4, CCSD(T) 9.1 (on 188). Between like-charged cases that differ only in the ion or the ligand, the 2741 changes were off by 121% of their measured mean size, and 93% of the 1754 of a power of ten or more had the right sign. Within one oxidation state, the 2708 changes were off by 120% of their measured mean size, and 93% of the 1736 of a power of ten or more had the right sign. The check of ωB97M-V, whose marks were 2 powers of ten, 50% and 85%, was missed. For the 270 with a ligand that we class, like this one, as binding by one donor, the mean error was +6.9, with a standard deviation of 5.1. For the 78 with this case's charges, the mean error was +4.3, with a standard deviation of 3.5. For the 52 with this ion, the mean error was +7.8, with a standard deviation of 5.1. For the 24 with this ligand, the mean error was +1.2, with a standard deviation of 1.1.", "log₁₀ K of binding": {"ωB97M-V": 3.7, "PBE0-D3(BJ)": 4.1, "r²SCAN-D4": 3.8, "LC-ωPBE-D3(BJ)": 4.9}, "agreement": "The 4 methods agree in sign, and span 1.2, or 32% of ωB97M-V's value. They share the structures and the model of the water, whose errors aren't in that spread.", "in_another_continuum": {"ωB97M-V in C-PCM": 4.6}}], "free_energy's_parts_kJ_per_mol": {"ωB97M-V energy in a vacuum": -133.0, "ωB97M-V SMD solvation": 94.6, "B3LYP-D4 nuclear motion, with spin and symmetry": 17.4, "total with no outer waters": -21.0, "ωB97M-V change to the model with outer waters": -2.8, "total with 12 outer waters": -23.9}, "species": [{"species": "[Co(H₂O)₆]²⁺", "spin": "quartet", "spins_tried": ["quartet"], "ωB97M-V_⟨S²⟩": 3.754, "coordination_number": 6, "shape": "octahedral", "bonds_to_the_centre": [{"donor": "H₂O", "B3LYP-D4_lengths_Å": [2.112, 2.113, 2.113, 2.126, 2.126, 2.126], "ωB97M-V_bond_orders": [0.16, 0.16, 0.16, 0.16, 0.16, 0.16]}], "ωB97M-V_charges_e": {"Co": 1.44, "H₂O, on average": 0.09}, "ωB97M-V_spin_on_the_centre": 2.8, "most_positive_proton": {"on": "O", "ωB97M-V_charge_e": 0.436, "B3LYP-D4_bond_length_Å": 0.971}, "ωB97M-V_levels_eV": {"highest filled": -10.672, "lowest empty": 0.311}, "ωB97M-V_dipole_D": 8.37, "ωB97M-V_SMD_solvation_energy_kJ_per_mol": -928.8, "B3LYP-D4_zero_point_energy_kJ_per_mol": 384.8, "B3LYP-D4_symmetric_stretch_of_the_bonds_to_the_centre_cm⁻¹": 346, "symmetry_number": 24, "searched": {"relaxations by the learned potential": 396, "constitutions ranked by DFT": 13, "forms that DFT began to relax": 12}, "other_forms": [{"form": "[Co(H₂O)₅]²⁺", "spin": "quartet", "shape": "trigonal bipyramidal", "donors": {"H₂O": 5}, "free_energy_above_it_with_no_outer_waters_kJ_per_mol": {"ωB97M-V": 27.5, "PBE0-D3(BJ)": 23.6, "r²SCAN-D4": 29.8, "LC-ωPBE-D3(BJ)": 21.7}}], "its_clusters_with_outer_waters": [{"hydrogen_bonds_given_to_the_outer_waters": 12, "hydrogen_bonds_taken_from_them": 6, "ωB97M-V_charge_on_them_e": 0.52, "B3LYP-D4_bonds_to_the_centre_Å": {"H₂O": [2.138, 2.142, 2.143, 2.153, 2.156, 2.156]}, "ωB97M-V_chemical_potential_less_that_with_no_outer_waters_kJ_per_mol": -12.3}, {"hydrogen_bonds_given_to_the_outer_waters": 12, "hydrogen_bonds_taken_from_them": 3, "ωB97M-V_charge_on_them_e": 0.63, "B3LYP-D4_bonds_to_the_centre_Å": {"H₂O": [2.072, 2.134, 2.137, 2.148, 2.15, 2.172]}, "ωB97M-V_chemical_potential_less_that_with_no_outer_waters_kJ_per_mol": -23.4}, {"hydrogen_bonds_given_to_the_outer_waters": 12, "hydrogen_bonds_taken_from_them": 4, "ωB97M-V_charge_on_them_e": 0.59, "B3LYP-D4_bonds_to_the_centre_Å": {"H₂O": [2.073, 2.13, 2.151, 2.156, 2.162, 2.167]}, "ωB97M-V_chemical_potential_less_that_with_no_outer_waters_kJ_per_mol": -14.9}]}, {"species": "C₃H₄N₂", "spin": "singlet", "the_ligands'_movable_protons_are_on": {"ring N": 1}, "most_positive_proton": {"on": "N", "ωB97M-V_charge_e": 0.364, "B3LYP-D4_bond_length_Å": 1.018}, "ωB97M-V_most_negative_donor's_charge_e": -0.49, "ωB97M-V_levels_eV": {"highest filled": -8.855, "lowest empty": 1.302}, "ωB97M-V_dipole_D": 5.42, "ωB97M-V_SMD_solvation_energy_kJ_per_mol": -39.2, "B3LYP-D4_zero_point_energy_kJ_per_mol": 186.9, "symmetry_number": 1, "searched": {"relaxations by the learned potential": 132, "constitutions ranked by DFT": 1, "forms that DFT began to relax": 1}, "its_clusters_with_outer_waters": [{"hydrogen_bonds_given_to_the_outer_waters": 1, "hydrogen_bonds_taken_from_them": 1, "ωB97M-V_charge_on_them_e": -0.06, "ωB97M-V_chemical_potential_less_that_with_no_outer_waters_kJ_per_mol": 12.3}, {"hydrogen_bonds_given_to_the_outer_waters": 1, "hydrogen_bonds_taken_from_them": 2, "ωB97M-V_charge_on_them_e": -0.07, "ωB97M-V_chemical_potential_less_that_with_no_outer_waters_kJ_per_mol": 14.3}, {"hydrogen_bonds_given_to_the_outer_waters": 1, "hydrogen_bonds_taken_from_them": 2, "ωB97M-V_charge_on_them_e": -0.08, "ωB97M-V_chemical_potential_less_that_with_no_outer_waters_kJ_per_mol": 11.4}]}, {"species": "[Co(C₃H₄N₂)(H₂O)₅]²⁺", "spin": "quartet", "spins_tried": ["quartet"], "ωB97M-V_⟨S²⟩": 3.755, "coordination_number": 6, "shape": "octahedral", "opposite_each_other": ["H₂O and H₂O", "H₂O and H₂O", "H₂O and ring N of C₃H₄N₂"], "bonds_to_the_centre": [{"donor": "ring N of C₃H₄N₂", "B3LYP-D4_lengths_Å": [2.065], "ωB97M-V_bond_orders": [0.24]}, {"donor": "H₂O", "B3LYP-D4_lengths_Å": [2.133, 2.133, 2.148, 2.154, 2.155], "ωB97M-V_bond_orders": [0.15, 0.15, 0.15, 0.15, 0.15]}], "ωB97M-V_charges_e": {"Co": 1.42, "C₃H₄N₂": 0.14, "H₂O, on average": 0.09}, "ωB97M-V_spin_on_the_centre": 2.79, "the_ligands'_movable_protons_are_on": {"ring N": 1}, "most_positive_proton": {"on": "O", "ωB97M-V_charge_e": 0.434, "B3LYP-D4_bond_length_Å": 0.971}, "ωB97M-V_levels_eV": {"highest filled": -9.318, "lowest empty": 0.404}, "ωB97M-V_dipole_D": 9.57, "ωB97M-V_SMD_solvation_energy_kJ_per_mol": -842.6, "B3LYP-D4_zero_point_energy_kJ_per_mol": 514.0, "symmetry_number": 4, "searched": {"relaxations by the learned potential": 528, "constitutions ranked by DFT": 14, "forms that DFT began to relax": 19}, "other_forms": [{"form": "[Co(C₃H₄N₂)(H₂O)₄]²⁺", "spin": "quartet", "shape": "trigonal bipyramidal", "donors": {"ring N of C₃H₄N₂": 1, "H₂O": 4}, "the_ligands'_movable_protons_are_on": {"ring N": 1}, "free_energy_above_it_with_no_outer_waters_kJ_per_mol": {"ωB97M-V": 22.6, "PBE0-D3(BJ)": 17.9, "r²SCAN-D4": 22.6, "LC-ωPBE-D3(BJ)": 16.5}}], "B3LYP-D4_harmonic_wavenumbers_cm⁻¹": "25i 34 57 71 90 100 122 128 132 136 142 151 154 167 174 181 207 209 236 284 302 315 330 368 386 396 414 431 532 555 561 585 612 616 656 688 761 860 889 932 959 1074 1098 1136 1199 1281 1374 1454 1537 1576 1578 1580 1581 1585 1591 3269 3281 3290 3596 3748 3750 3751 3752 3755 3825 3827 3828 3828 3830", "B3LYP-D4_atoms_Å": "Co 0.000 0.000 0.000; C 1.997 3.432 1.529; C 1.811 2.439 0.600; N 0.772 1.625 1.013; C 0.336 2.116 2.168; N 1.054 3.205 2.508; H 2.698 4.260 1.581; H 2.349 2.257 -0.327; H -0.478 1.716 2.769; O -0.790 -1.685 -1.073; O -2.034 0.560 0.311; O -0.100 -1.118 1.839; O 0.015 1.003 -1.882; O 2.000 -0.687 -0.412; H 2.577 -0.779 0.363; H 0.741 -1.207 2.317; H -2.310 0.605 1.241; H 0.893 1.260 -2.208; H -1.170 -2.392 -0.527; H -0.451 -2.019 1.763; H -0.406 0.528 -2.617; H -0.165 -2.129 -1.670; H 0.916 3.763 3.349; H 2.055 -1.536 -0.878; H -2.689 -0.008 -0.126", "its_clusters_with_outer_waters": [{"hydrogen_bonds_given_to_the_outer_waters": 10, "hydrogen_bonds_taken_from_them": 4, "ωB97M-V_charge_on_them_e": 0.48, "B3LYP-D4_bonds_to_the_centre_Å": {"ring N of C₃H₄N₂": [2.089], "H₂O": [2.097, 2.122, 2.185, 2.19, 2.195]}, "ωB97M-V_chemical_potential_less_that_with_no_outer_waters_kJ_per_mol": -16.1}], "the_first_cluster's_B3LYP-D4_atoms_Å": "Co 0.000 0.000 0.000; C 2.745 3.072 1.192; C 2.390 1.994 0.420; N 1.107 1.603 0.753; C 0.693 2.427 1.707; N 1.656 3.326 1.997; H 3.653 3.668 1.239; H 2.967 1.482 -0.344; H -0.275 2.403 2.200; O -1.054 -1.815 -0.623; O -1.822 1.022 0.174; O -0.199 -0.691 2.074; O 0.231 0.556 -2.035; O 1.872 -1.120 -0.134; H 2.255 -1.209 0.767; H 0.706 -0.838 2.429; H -2.232 0.971 1.071; H 1.190 0.526 -2.273; H -1.435 -2.255 0.177; H -0.674 -1.552 2.115; H -0.200 -0.012 -2.726; H -0.390 -2.452 -0.989; H 1.583 4.067 2.692; H 1.723 -2.025 -0.492; H -2.538 0.931 -0.499; O -2.949 -1.643 -2.570; H -2.326 -1.795 -1.814; H -3.520 -2.424 -2.618; O -1.565 1.432 -5.429; H -0.871 1.842 -5.967; H -1.570 1.942 -4.579; O 2.515 -0.974 2.555; H 2.985 -0.149 2.757; H 2.937 -1.652 3.105; O 1.559 -2.129 -3.963; H 1.809 -2.610 -4.766; H 0.683 -1.706 -4.152; O -1.928 -2.786 1.768; H -2.787 -2.448 2.119; H -1.876 -3.721 2.013; O -0.823 -0.856 -4.112; H -1.087 -0.097 -4.688; H -1.653 -1.226 -3.736; O 1.033 -3.281 -1.564; H 1.262 -3.005 -2.488; H 1.143 -4.242 -1.519; O 2.860 -0.066 -2.565; H 2.798 -0.439 -1.662; H 2.556 -0.801 -3.141; O -3.622 0.891 -1.870; H -3.546 -0.044 -2.183; H -4.565 1.058 -1.722; O -2.526 0.723 2.794; H -3.160 -0.026 2.827; H -1.647 0.291 2.816; O -1.599 2.542 -2.913; H -0.852 2.022 -2.550; H -2.387 2.065 -2.575; O -4.196 -1.554 2.716; H -4.942 -1.502 2.096; H -4.581 -1.874 3.548"}], "run_times": ["a search by a learned potential (OrbMol-v2, with a cheap continuum), with single points by B3LYP-D4 in C-PCM water in PySCF, 6 runs (3 to 25 atoms): 18 to 561 s each on 8 vCPUs (AMD EPYC, Intel Xeon).", "relaxation of the likeliest forms by B3LYP-D4 in C-PCM water, in PySCF, 3 runs (22 atoms): 392 to 1,046 s each on 8 vCPUs (AMD EPYC, Intel Xeon).", "a search by a learned potential (OrbMol-v2, with a cheap continuum), with single points and forces by B3LYP-D4 in C-PCM water in PySCF, 2 runs (22 to 28 atoms): 264 to 677 s each on 8 vCPUs (AMD EPYC, Intel Xeon).", "relaxation of the likeliest forms by B3LYP-D4 in C-PCM water, in PySCF, 2 runs (3 to 9 atoms): 17 to 33 s each on 4 vCPUs (AMD EPYC).", "vibrations by B3LYP-D4 in C-PCM water, in PySCF, 2 runs (3 to 9 atoms): 5 to 77 s each on 4 vCPUs (AMD EPYC).", "def2-TZVPD single points in PySCF, in four functionals in SMD water, and in ωB97M-V also in C-PCM and a vacuum, 11 runs (3 to 25 atoms): 11 to 1,323 s each on 4 vCPUs (AMD EPYC, Intel Xeon).", "vibrations by B3LYP-D4 in C-PCM water, in PySCF, 4 runs (16 to 25 atoms): 251 to 1,185 s each on 16 vCPUs (AMD EPYC, Intel Xeon).", "a search of outer waters by a learned potential (OrbMol-v2, with a cheap continuum), 7 runs (45 to 61 atoms): 758 to 1,434 s each on 32 vCPUs (AMD EPYC).", "relaxation with outer waters by B3LYP-D4 in C-PCM water, in PySCF, 6 runs (45 to 55 atoms): 362 to 1,806 s each on 16 vCPUs (AMD EPYC, Intel Xeon).", "vibrations with outer waters by B3LYP-D4 in C-PCM water, in PySCF, 17 runs (45 to 61 atoms): 1,220 to 2,287 s each on 32 vCPUs (AMD EPYC, Intel Xeon).", "def2-TZVPD single points in PySCF, in three functionals in SMD water, 6 runs (45 to 55 atoms): 519 to 1,709 s each on 16 vCPUs (AMD EPYC, Intel Xeon).", "relaxation of the likeliest forms by B3LYP-D4 in C-PCM water, in PySCF, 2 runs (25 atoms): 1,679 to 2,065 s each on 16 vCPUs (AMD EPYC, Intel Xeon).", "relaxation with outer waters by B3LYP-D4 in C-PCM water, in PySCF (61 atoms): 1,623 s on 32 vCPUs (AMD EPYC).", "def2-TZVPD single points in PySCF, in three functionals in SMD water (61 atoms): 1,400 s on 32 vCPUs (AMD EPYC)."]}